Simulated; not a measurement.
{"formula": "Fe4O5", "space_group": "Cmcm", "property": "the elastic constants, and the bulk, shear and Young's moduli", "method": {"name": "small strains, starting from the crystal as relaxed in r²SCAN+U (U = 2.5 eV on Fe)", "program": "our DFT code", "run_in": "r²SCAN+U", "as_run": ["Our DFT code strained the relaxed crystal, in r²SCAN+U."], "in_general": "The cell is strained slightly along each independent direction, its atoms are relaxed, and the elastic constants are read from the stresses, in the ground state's own method and magnetic order. The moduli are Hill's means for a dense polycrystal at 0 K. They say how a perfect crystal gives at first, and nothing of when it yields or breaks. Our DFT code, VASP or ABINIT gives the forces and stresses, and our own scripts fit the constants to them. Outside our DFT code they also relax the atoms, and they correct VASP's stress for its cutoff."}, "notes": ["Our DFT code strained the relaxed crystal, in r²SCAN+U."], "structure": {"cell": {"a": 2.885, "b": 9.946, "c": 12.593}, "sites": [["Fe", "4a", 0, 0, 0], ["Fe", "4c", 0, 0.4944, 0.25], ["Fe", "8f", 0, 0.2625, 0.6156], ["O", "4c", 0, 0.8458, 0.25], ["O", "8f", 0, 0.0793, 0.1484], ["O", "8f", 0, 0.3654, 0.0358]], "relaxed_in": "r²SCAN+U (U = 2.5 eV on Fe)", "starting_structure": "a measured one from the Crystallography Open Database"}, "values": {"bulk_modulus_in_GPa": 189, "shear_modulus_in_GPa": 65, "Young's_modulus_in_GPa": 176}, "notes_on_the_results": {"notes": ["Elastic constants in GPa (atoms relaxed under strains of about 1%, x along a and y in the plane of a and b, averaged over magnetic domains): C₁₁ = 364, C₁₂ = 140, C₁₃ = 126, C₂₂ = 290, C₂₃ = 116, C₃₃ = 293, C₄₄ = 66.4, C₅₅ = 27.5, C₆₆ = 79.9.", "A polycrystal, by Hill's mean: bulk modulus 189 GPa, shear modulus 65.4 GPa, Young's modulus 176 GPa, Poisson's ratio 0.34."]}, "run_times": {"this_calculation": ["Our DFT code, r²SCAN+U relaxation in a fixed cell for the elastic constants, 6 runs (36 atoms, 140 k-points, spin-polarised): from 5 s (1 step) to 13 s (6 steps) on one H100 GPU, summing to 60 s.", "Our DFT code, r²SCAN+U relaxation in a fixed cell for the elastic constants, 3 runs (36 atoms, 140 k-points, spin-polarised): from 1.8 min (6 steps) to 3.2 min (7 steps) on 16 vCPUs (AMD EPYC), summing to 7.2 min.", "Together these used 1.9 vCPU-hours and 60 s of an H100."]}}